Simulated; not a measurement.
{"formula": "LiInGe", "space_group": "F-43m", "property": "optical response and colour of a metal", "method": {"name": "r²SCAN", "program": "dft", "known_error": "In our tests on 21 metals, its reflectance near 633 nm missed the measured one by 4 percentage points in the median, but by 19 to 28 in copper, TiN and AuAl₂, and in an earlier test by 38 in VN."}, "notes": ["The spectrum is that of independent particles, without local fields or spin–orbit coupling. The free electrons' damping isn't calculated, but taken as 0.1 eV. The transitions between bands are smeared by 0.1 eV, and their lifetimes, which would smooth peaks and dips, are left out.", "A reflectance is a flat surface's at normal incidence, and the colour is that of its mirror reflection in daylight. They and ε are means over polarisations. The film is free-standing and has that mean ε, and the sunlight is AM1.5G. The sphere is far smaller than the wavelength, and a value for a range is a mean over photon energy. The dip is the lowest clear local minimum from 390 to 750 nm, and its place is only rough."], "caution": "Some of these results are doubtful; see the notes after them.", "values": {"unscreened_plasma_energy_of_free_electrons_eV": null, "lowest_plasmon_eV": null, "interband_onset_eV": null, "reflectance_percent": {"450 nm": 47, "550 nm": 46, "633 nm": 47, "650 nm": 48}, "permittivity_at_633_nm": {"ε1": 14, "ε2": 18}, "dip_in_reflectance": {"wavelength_nm": 500, "reflectance_percent": 46}, "interband_ε2": {"0.5 eV": 3.5, "0.75 eV": 5.2, "1 eV": 8.5, "1.25 eV": 12, "1.5 eV": 17, "2 eV": 18, "3 eV": 20, "5 eV": 6.5}, "colour_CIELAB": {"L*": 74, "a*": 1, "b*": 0, "C*": 1}, "sunlight_absorbed_by_an_opaque_piece_percent": 52, "daylight_through_a_10_nm_film_percent": 24, "absorption_of_a_small_sphere_in_water_um2_per_um3": {"400 to 700 nm": 8.2, "700 to 1350 nm": 2.3}, "mean_interband_ε2_from_800_to_2500_nm": 9.4}, "structure": {"cell": {"a": 6.319}, "sites": [["Li", "4a", 0, 0, 0], ["In", "4b", 0.5, 0.5, 0.5], ["Ge", "4c", 0.25, 0.25, 0.25]], "relaxed_in": "r²SCAN", "starting_structure": "a calculated one from the Materials Project"}, "ground_state": {"method": "r²SCAN", "program": "dft", "energy_above_hull_meV_per_atom": 0, "magnetic_order": "none"}, "notes_on_the_results": {"notes": ["In this method it is a semimetal, whose few free carriers depend on how the Fermi level is smeared. Their plasma energy comes out about 0.2 eV, which is too rough to count as a value, and the plasmon gets none either.", "Up to 8 eV, the mean ε₂ of the transitions between bands has local peaks of 21 at 1.7 eV and 35 at 3.5 eV. It is already over 1 at 0.3 eV, the lowest energy that is looked at, so no onset is given.", "The absorption of a small sphere of it in water has no strong, clear peak between 0.5 and 5 eV, but rises to 54 μm² per μm³ by 5 eV. The sphere's plasmon needs ε₁ near −3.5 and a small ε₂.", "The remaining notes are on the crystal's structure and ground state.", "Learned potentials relaxed some other structures of this formula and put them higher, and DFT didn't calculate them, so one may still be lower.", "The ground state's bands, in r²SCAN, touch or overlap only slightly, and that functional can close a real gap."]}, "run_times": {"this_property": ["r²SCAN single point with independent-particle optics (3 atoms, 1,024 k-points, 19 empty bands): 26 s on 4 vCPUs (AMD EPYC)."]}}